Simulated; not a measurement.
{"formula": "Y2CuAu", "space_group": "Amm2", "property": "optical response and colour of a metal", "method": {"name": "r²SCAN", "program": "dft", "known_error": "In our tests on 21 metals, its reflectance near 633 nm missed the measured one by 4 percentage points in the median, but by 19 to 28 in copper, TiN and AuAl₂, and in an earlier test by 38 in VN."}, "notes": ["The spectrum is that of independent particles, without local fields or spin–orbit coupling. The free electrons' damping isn't calculated, but taken as 0.1 eV. The transitions between bands are smeared by 0.1 eV, and their lifetimes, which would smooth peaks and dips, are left out.", "A reflectance is a flat surface's at normal incidence, and the colour is that of its mirror reflection in daylight. They and ε are means over polarisations. The film is free-standing and has that mean ε, and the sunlight is AM1.5G. The sphere is far smaller than the wavelength, and a value for a range is a mean over photon energy.", "r²SCAN puts the filled d bands of Cu and Au too high, so any transitions from them begin too low, in a true metal by some tenths of an eV.", "The lowest plasmon is taken as the first energy at which ε₁ rises through zero with an ε₂ under 2, or under 5 if that zero is sharp. The strongest peak of energy loss can lie far higher. Over 8 eV ε₁ often grazes zero, so the plasmon can be many eV wide, and another zero could have counted. Its energy hasn't been tested against measurement."], "values": {"unscreened_plasma_energy_of_free_electrons_eV": 3.76, "least_unscreened_plasma_energy_over_polarisations_eV": 3.25, "polarisation_of_plasmon_and_onset": "along b", "lowest_plasmon_eV": 12.06, "interband_onset_eV": null, "reflectance_percent": {"450 nm": 43, "550 nm": 60, "633 nm": 64, "650 nm": 65}, "permittivity_at_633_nm": {"ε1": -9.8, "ε2": 12}, "interband_ε2": {"0.5 eV": 83, "0.75 eV": 51, "1 eV": 38, "1.25 eV": 33, "1.5 eV": 20, "2 eV": 12, "3 eV": 5.6, "5 eV": 4.4}, "plasmonic_quality_−ε1/ε2_at_633_nm": 0.79, "colour_CIELAB": {"L*": 82, "a*": -1, "b*": 16, "C*": 16}, "sunlight_absorbed_by_an_opaque_piece_percent": 37, "daylight_through_a_10_nm_film_percent": 41, "width_of_hyperbolic_range_eV": 0.0, "absorption_of_a_small_sphere_in_water_um2_per_um3": {"400 to 700 nm": 30, "700 to 1350 nm": 5.6}, "mean_interband_ε2_from_800_to_2500_nm": 41}, "structure": {"cell": {"a": 4.548, "b": 3.759, "c": 10.668}, "sites": [["Y", "2a", 0, 0, 0], ["Y", "2b", 0.5, 0, 0.2778], ["Cu", "2a", 0, 0, 0.7179], ["Au", "2b", 0.5, 0, 0.5614]], "relaxed_in": "r²SCAN", "starting_structure": "a calculated one from the Alexandria database"}, "ground_state": {"method": "r²SCAN", "program": "dft", "energy_above_hull_meV_per_atom": 6, "magnetic_order": "none"}, "notes_on_the_results": {"notes": ["The free electrons' plasma energy is 3.76 eV (3.8 along a, 4.2 along b and 3.2 along c). The plasmon is given for light polarised along b, where the crystal conducts best. That polarisation's ε₁ first rises through zero at 3.62 eV, but with an ε₂ of 4.9 that is too damped to count as a plasmon. With such a loss a zero counts only if its width is under a fifth of its energy, and this one's width is 2.27 eV. The lowest zero that is sharp, or has little loss, is the plasmon at 12.06 eV. By axis, the lowest plasmons are: 5.05 eV (a zero at 2.42 eV is too damped) along a, none under 8 eV (a zero at 3.62 eV is too damped) along b and none under 8 eV (a zero at 0.28 eV is too damped) along c.", "Up to 8 eV, the mean ε₂ of the transitions between bands has local peaks of 7.4 at 3.8 eV and 6.1 at 6.3 eV. For light polarised along b, the ε₂ of the transitions between bands is already over 1 at 0.3 eV, the lowest energy that is looked at, so no onset is given. A clear window, in which it stays under 1 just above the plasmon, is looked for only where the plasmon lies under 5 eV.", "At 633 nm, by axis, ε is −4.4 + 10i along a, −10 + 13i along b and −15 + 14i along c. Depending on the polarisation, it reflects 53% along a, 66% along b and 73% along c, a contrast of 19 points by the unrounded values.", "Between 0.5 and 5 eV, a small sphere of it in water absorbs with its most prominent peak at 4.92 eV, where its cross-section for each volume is 74 μm² per μm³ and ε is −0.92 + 4.3i for the polarisation that absorbs most. The sphere's plasmon needs ε₁ near −3.5 and a small ε₂.", "From 2.43 eV to 5.04 eV, ε₁ is negative for one polarisation and positive for another, and that is the widest of several such stretches. But to count as hyperbolic it has to be larger in size than ε₂ in both, and no such range is 0.05 eV wide. Within that stretch it comes nearest at 2.92 eV, where ε is 4.4 + 5.8i along a, −4.0 + 5.5i along b and −2.7 + 6.0i along c."]}, "run_times": {"this_property": ["r²SCAN single point with independent-particle optics (4 atoms, 648 k-points, 324-point k-mesh for the optics, 68 bands, k·p interpolation between the k-points): 41 s on 4 vCPUs (AMD EPYC)."]}}